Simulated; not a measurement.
{"formula": "Cr2Te2BrCl", "space_group": "Pmm2", "property": "lattice thermal conductivity", "of": {"temperature_K": 600}, "method": {"name": "the phonons' Boltzmann equation with three-phonon, four-phonon and isotope scattering but none by electrons or spins, and wave-like tunnelling between branches, on forces from r²SCAN+rVV10", "program": "The DFT code, phono3py 4.13 and FourPhonon 1.3, with our own scripts for the force constants", "known_error": "In our test on six metals, against the lattice's part in published calculations that have the electrons' scattering, three came within 15% and three were about 2 to 4 times too high, and four carbides and nitrides that we checked for their high values were 4 to 9 times too high."}, "notes": ["Br and Cl are ordered here on sites with like surroundings, over which a real sample may mix them at random. The conductivity is the ordered model's. Scattering by disorder is left out, so the disordered alloy's may be several times lower, above all where it mixes unlike masses.", "The conductivity is a mean over directions, for the perfect lattice as it is at 0 K, whether or not that survives to this temperature.", "The force constants were fitted to the forces in 244 randomly displaced supercells, without the long-range forces of Born charges, which need a gap.", "Across weak bonds the value is the least sure: in three layered crystals, other random supercells moved it by 11 to 24%, and the ratio of the best direction to the worst by up to 37%.", "The forces are those of the ferromagnetic state that was calculated, at 0 K. Heat that the spins carry is left out, and so is their scattering of phonons. That scattering would lower the lattice's part, above all where the spins are disordered.", "The strongest bonds set the cubic forces' share, which says little of a loosely held atom.", "The carriers' medians are weighted by the heat that each mode carries, and that of the free path needn't be the product of the other two. These medians follow whichever modes still carry the heat, so more scattering can raise them.", "The carriers' speed along a direction is only its part that way, and the figures that name no direction are of the mean.", "Branches are counted from the lowest at each wavevector.", "The phonons' mesh has 1,989 wavevectors, and a listed mode's share of the heat is that of all its equivalent wavevectors together. The modes nearest Γ also stand for the longer waves that the mesh misses, so their shares, and those of the lowest frequencies, depend on the mesh. The four-phonon rates are sampled at random, so the lifetime and share of a mode that is scattered mostly that way can be far off.", "Tunnelling between branches is in the conductivity, and is left out of the shares of the heat and of the medians.", "The grains' walls are taken to scatter every phonon. The values by axis within one grain include tunnelling.", "An element's sites are numbered in the order in which the structure lists them.", "The heat capacity and the diffusivity too are the vibrations' alone.", "The supercells' electrons are smeared by 0.2 eV, which weakens any anomaly that comes from the Fermi surface.", "Wavevectors q are in the reciprocal axes of the conventional cell.", "The values leave out spin–orbit coupling.", "The remaining notes are on the crystal's structure and ground state.", "Without a U, r²SCAN+rVV10 can turn an insulating oxide or halide with moments into a metal.", "r²SCAN+rVV10 can give a metal moments that are too large, or that the real one lacks, and can choose the wrong order.", "r²SCAN's large moments on Cr made several metals' volumes over 5% too large in our tests."], "caution": "The crystal's structure or ground state is in some doubt; see the notes after the results.", "structure": {"cell": {"a": 3.685, "b": 5.474, "c": 7.568}, "sites": [["Cr", "1a", 0, 0, 0], ["Cr", "1d", 0.5, 0.5, 0.317], ["Te", "1b", 0, 0.5, 0.0554], ["Te", "1c", 0.5, 0, 0.2635], ["Br", "1b", 0, 0.5, 0.5447], ["Cl", "1c", 0.5, 0, 0.7955]], "relaxed_in": "r²SCAN+rVV10", "starting_structure": "a calculated one, made by putting other elements into a structure from the Materials Project or the Crystallography Open Database and relaxing it with the learned potential PET-OMat"}, "values": {"conductivity_W_per_m_K": 3.2, "conductivity_by_axis_W_per_m_K": {"a": 6.1, "b": 3.0, "c": 0.56}, "isotopically_pure_conductivity_W_per_m_K": 3.2, "conductivity_in_100_nm_grains_W_per_m_K": 2.4, "conductivity_by_axis_within_one_100_nm_grain_W_per_m_K": {"a": 4.7, "b": 2.2, "c": 0.35}, "frequency_below_which_heat_is_carried_in_100_nm_grains_cm-1": {"50%": 58, "90%": 108}, "percent_of_heat_by_the_lowest_three_branches_in_100_nm_grains": 69, "lattice_thermal_diffusivity_mm2_per_s": 2.0, "isochoric_heat_capacity_MJ_per_m3_K": 1.61, "heat_carriers": {"median_free_path_nm": 19, "median_speed_km_per_s": 1.9, "median_lifetime_ps": 8.6, "percent_of_heat_capacity_that_carries_half_the_heat": 2.8}, "heat_carriers_along_the_best_direction": {"median_speed_km_per_s": 1.8, "median_lifetime_ps": 8.0, "percent_of_heat_capacity_that_carries_half_the_heat": 2.5}, "heat_carriers_along_the_worst_direction": {"median_speed_km_per_s": 1.2, "median_lifetime_ps": 35, "percent_of_heat_capacity_that_carries_half_the_heat": 0.1}, "frequency_below_which_heat_is_carried_cm-1": {"50%": 48, "90%": 101}, "percent_of_heat_by_frequency_cm-1": {"0 to 20": 11, "20 to 40": 26, "40 to 60": 23, "60 to 80": 13, "80 to 100": 16, "100 to 120": 6, "over 120": 5}, "percent_of_heat_by_branch": {"1": 18, "2": 32, "3": 26, "4": 7, "5": 6, "6": 5, "7 to 18": 7}, "modes_that_carry_the_most_heat": [{"branch": 3, "at": "q = (1/17, 0, 0)", "equivalent_wavevectors": 2, "frequency_cm-1": 20, "speed_km_per_s": 3.8, "lifetime_ps": 90, "percent_of_heat": 2.4}, {"branch": 3, "at": "q = (1/17, 1/13, 1/9)", "equivalent_wavevectors": 8, "frequency_cm-1": 29, "speed_km_per_s": 3.7, "lifetime_ps": 21, "percent_of_heat": 1.4}, {"branch": 3, "at": "q = (1/17, 1/13, 0)", "equivalent_wavevectors": 4, "frequency_cm-1": 27, "speed_km_per_s": 3.9, "lifetime_ps": 32, "percent_of_heat": 1.4}, {"branch": 2, "at": "q = (1/17, 0, 0)", "equivalent_wavevectors": 2, "frequency_cm-1": 12, "speed_km_per_s": 2.2, "lifetime_ps": 160, "percent_of_heat": 1.4}, {"branch": 3, "at": "q = (1/17, 0, 1/9)", "equivalent_wavevectors": 4, "frequency_cm-1": 22, "speed_km_per_s": 3.4, "lifetime_ps": 35, "percent_of_heat": 1.2}, {"branch": 2, "at": "q = (0, 1/13, 0)", "equivalent_wavevectors": 2, "frequency_cm-1": 10, "speed_km_per_s": 2.1, "lifetime_ps": 180, "percent_of_heat": 1.2}, {"branch": 2, "at": "q = (1/17, 1/13, 1/9)", "equivalent_wavevectors": 8, "frequency_cm-1": 20, "speed_km_per_s": 2.5, "lifetime_ps": 31, "percent_of_heat": 1.0}, {"branch": 3, "at": "q = (0, 1/13, 1/9)", "equivalent_wavevectors": 4, "frequency_cm-1": 23, "speed_km_per_s": 4.2, "lifetime_ps": 19, "percent_of_heat": 0.9}], "heat_capacity_weighted_anharmonic_linewidth_percent_of_frequency": 3.1, "that_linewidth_without_four_phonon_scattering_percent": 1.5, "cubic_forces_at_classical_thermal_displacements_percent_of_harmonic": 27, "four_phonon_percent_of_heat_carrying_phonons_scattering": 16, "tunnelling_percent_of_conductivity": 2}, "ground_state": {"method": "r²SCAN+rVV10", "program": "dft", "energy_above_hull_meV_per_atom": 36, "magnetic_order": "ferromagnetic", "kind_of_order_is_decided_in_this_method": false}, "notes_on_the_results": {"notes": ["In r²SCAN+rVV10 the crystal has no gap, or one of under 0.1 eV. Heat that electrons carry, which is most of a good metal's, is left out, and so is their scattering of phonons. In our test, InAs, InSb and black phosphorus, whose calculated gaps are under 0.1 eV, came within 13% of their measured conductivities. Cu, TiC and θ-TaN came within 15% of the lattice's part in published calculations that have that scattering, but W was 4 times as high. Al was about 2 to 3.5 times as high as published even without it. TiN, HfN, TaC and NbC, which were checked for their high values, were 4 to 9 times as high as published lattice parts.", "The conductivity would be 24% higher without four-phonon scattering, and 5% lower in the relaxation-time approximation.", "Our own correction for the longest sound waves, which phono3py's mesh samples poorly, gives 7% of the conductivity.", "By the fitted force constants, the lowest optical mode at Γ is 68 cm⁻¹, moving the atoms mostly along b, with 77% of its kinetic energy on Br and 17% on Te (15% on Te1); and the lowest mode of the waves that double the cell, at q = (0, 0, 1/2), is 20 cm⁻¹, moving the atoms mostly along a, with 57% of its kinetic energy on Te (29% on Te1 and 28% on Te2), 22% on Cr (11% on Cr2 and 10% on Cr1) and 15% on Br. Under 40 cm⁻¹ the fit can be off by tens of cm⁻¹, and can hide a weak instability. A mode can be low because its atoms are heavy, so these shares needn't show which atom is held most loosely.", "A separate calculation of its harmonic spectrum, by frozen waves, found no imaginary mode at its own wavevectors.", "The remaining notes are on the crystal's structure and ground state.", "The crystal's relaxation moved far from the starting structure.", "The magnetic order is undecided, since the lowest states are too close to rank with confidence."]}, "run_times": {"this_property": ["Drawing of randomly displaced supercells: 1 s on 4 vCPUs (AMD EPYC).", "r²SCAN+rVV10 single point, 248 runs (spin-polarised): from 17 s (24 atoms, 24 k-points) to 3.2 min (30 atoms, 42 k-points) on 16 vCPUs, summing to 3.1 h.", "phono3py and FourPhonon, phonon Boltzmann transport with three-phonon scattering and randomly sampled four-phonon processes, after a fit of force constants to given forces (6 atoms, 1,989 three-phonon q-points): 5.7 min on 16 vCPUs (Intel Xeon).", "Together these used 51 vCPU-hours."]}}